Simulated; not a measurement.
{"formula": "NiInS2", "space_group": "Cc", "property": "magnetic ground state among collinear orders", "method": {"name": "r²SCAN", "program": "dft", "known_error": "On metals of V to Ni other than oxides and halides in our tests, it told rightly whether a magnet has a net moment or is an antiferromagnet in 82 of 96, made strong magnets' net moments 14% too large on average, and gave moments to 13 of 22 that have no magnetic order. Its competing phases and elements may have used any of our builds. Put on one zero, their energies agreed within 0.13 meV per atom in nine of ten, but about one magnetic run in fifty ended in another state."}, "notes": ["The moments are spins alone, and a site's is that within a sphere whose radius is about 0.4 of its atom's shortest bond.", "A label such as S1 counts that element's sites, in the structure's order.", "Moments that are too large can reverse the polarisation's sign, as they do in iron.", "In our tests r²SCAN made most magnetic metals' net moments too large, a few by over half. A weak moment can be several times too large, and even a large one may not be real.", "Without a U, r²SCAN can turn an insulating sulfide or selenide with moments into a metal, as r²SCAN did GaV₄S₈ in our tests, though most such metals had no gap in HSE06 either."], "caution": "Some of these results are doubtful; see the notes after them.", "values": {"magnetic_order": "ferromagnetic", "kind_of_order_is_decided_in_this_method": true, "net_moment_μB_per_formula_unit": 1.0, "magnetisation_T": 0.14, "site_moments_μB": {"Ni": 0.88, "S1": 0.04, "S2": 0.05}, "spin_polarisation_at_fermi_level_percent": -98, "list_of_orders_from_another_structure_or_filling": [{"order": "parallel spins", "energy_meV_per_magnetic_atom": 0}, {"order": "spins opposed in 1/4 of the Ni–Ni pairs at 3.86 Å, half at 5.49 Å and half at 6.72 Å", "energy_meV_per_magnetic_atom": 18.1}, {"order": "spins opposed in 1/4 of the Ni–Ni pairs at 3.86 Å, half at 5.49 Å and 3/4 at 6.72 Å", "energy_meV_per_magnetic_atom": 22}, {"order": "spins opposed in half of the Ni–Ni pairs at 3.86 Å, all at 5.49 Å and half at 6.72 Å", "energy_meV_per_magnetic_atom": 23}, {"order": "spins opposed in all of the Ni–Ni pairs at 3.86 Å, none at 5.49 Å and all at 6.72 Å (0.3 μB on Ni)", "energy_meV_per_magnetic_atom": 113}]}, "structure": {"cell": {"a": 7.892, "b": 7.665, "c": 6.664, "beta": 125.18}, "sites": [["Ni", "4a", 0, 0.1134, 0], ["In", "4a", 0.0093, 0.3771, 0.5014], ["S", "4a", 0.1221, 0.1101, 0.7673], ["S", "4a", 0.1542, 0.348, 0.2521]], "relaxed_in": "r²SCAN", "starting_structure": "a calculated one from the Alexandria database"}, "ground_state": {"method": "r²SCAN", "program": "dft", "energy_above_hull_meV_per_atom": 84}, "notes_on_the_results": {"notes": ["By their coarse meshes of k-points, the list's energies can be several meV off.", "The runs in the list of orders had another structure, spin state or filling of the orbitals than the ground state, so their energies don't measure the coupling of its spins.", "The polarisation is averaged over about 0.1 eV, and is negative since it favours the minority spin.", "The crystal's relaxation began in space group I-42d with 8 atoms in the primitive cell, and didn't keep that symmetry.", "This is the lowest state found from eight collinear starts. The list's distances and energies, per Ni, are from rougher runs with fewer k-points, on the structure to which parallel spins first relaxed. With the two compared states relaxed and with the full k-points, the best other state (spins opposed in half of the pairs at 3.86 Å, all at 5.49 Å and half at 6.72 Å) lies 15.9 meV per Ni higher. The list leaves out further states, from +23 up.", "Parallel spins gain 31 meV per Ni by a distortion that changes the crystal's symmetry, to which an opposed order led, and the comparison allows for that.", "It isn't a half-metal: the majority spin has a gap of 0.12 eV, but the Fermi level lies 0.22 eV above it."]}}